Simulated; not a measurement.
{"formula": "Sc3CoIn3Sn2", "space_group": "P-62m", "property": "Mössbauer parameters", "of": {"nucleus": "119Sn"}, "method": {"name": "r²SCAN", "program": "dft", "known_error": "In our tests its isomer shifts missed 27 measured ones by 0.12 mm/s on average, and its splittings were typically a quarter off, and too large for tin(II)."}, "notes": ["The parameters are for atoms at rest. Velocities are for the γ ray of 23.87 keV. The splitting has the sign of eQVzz, for the excited level's tabulated quadrupole moment Q of −132 mb (Stone, IAEA, INDC(NDS)-0833, 2021).", "The hyperfine field rests on the calculated magnetic order, leaves out its orbital and dipolar parts, and isn't given as a value. At Sb in Pd₂MnSb it was 15% too large (Phys. Rev. C 13, OSTI 7362589).", "The isomer shift is against CaSnO₃ or SnO₂, from the density at the nucleus by a straight line that is fitted to the measured shifts of 27 sites. How well it ranks similar crystals hasn't been tested.", "Spin–orbit coupling is left out, which can move the gradients at and beside In and Sn. In our tests it moved some heavy elements' by next to nothing, and Bi's in Bi₂Se₃ by over half.", "The gradients are those of the magnetic state, whose order, uneven filling of the orbitals or slight distortion can give a site a gradient or an asymmetry that the structure's symmetry forbids.", "The remaining notes are on the crystal's structure and ground state.", "r²SCAN puts the magnetic metals Cr, Fe and Co too low in energy beside many of their compounds, so one that has been made can seem unstable, most of all where that element is among its competing phases."], "caution": "The crystal's structure or ground state is in some doubt; see the notes after the results.", "structure": {"cell": {"a": 7.362, "c": 4.123}, "sites": [["Sc", "3f", 0.3761, 0, 0], ["Co", "1a", 0, 0, 0], ["In", "3g", 0.7637, 0, 0.5], ["Sn", "2d", "1/3", "2/3", 0.5]], "relaxed_in": "r²SCAN", "starting_structure": "a guess, made by putting other elements into a known structure and scaling its cell"}, "values": {"sites": {"Sn": {"isomer_shift_mm_per_s": 1.76, "quadrupole_splitting_mm_per_s": 0.91, "Vzz_1e21_V_per_m2": -11.0, "asymmetry": 0, "Vzz_axis": "along c", "contact_hyperfine_field_T": null}}}, "ground_state": {"method": "r²SCAN", "program": "dft", "energy_above_hull_meV_per_atom": 55, "magnetic_order": "antiferromagnetic"}, "notes_on_the_results": {"notes": ["At Sn the calculation gives a contact hyperfine field of zero.", "By Löwdin's projections, Sn's valence shell holds 1.30 s and 3.21 p electrons, of which the p orbital along the axis of Vzz holds 1.21 electrons, and the two across it 1.00 each on average. These counts move charge from anions to cations, so they compare only between sites with like neighbours, and to about 0.03 electron. In our tests such counts followed large changes of a gradient, but not always those of about 10%. In a few test crystals an s electron was worth about +3.6 mm/s of shift, and a p electron −0.4.", "The remaining notes are on the crystal's structure and ground state.", "Only some starts reach its moments, and DFT often gives such a metal moments that the real one lacks, so this one's may not be real."]}, "run_times": {"this_property": ["r²SCAN single point with electric field gradients, 2 runs (18 atoms, spin-polarised): 55 s (294 k-points) and 88 s (648 k-points) on 16 vCPUs (AMD EPYC).", "r²SCAN single point (18 atoms, 288 k-points, spin-polarised): 63 s on 16 vCPUs (AMD EPYC).", "Together these used 55 vCPU-minutes."]}}